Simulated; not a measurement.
{"fragment": "MoOI2", "formula": "MoOI2", "covered_by": "Si*, 16 in the cell, or 14.3 a nm²", "face": "Mo(110)", "about": "Part of a network of reactions for the thermal atomic layer deposition of Mo on itself. The slab was cut from the crystal at rev-vdW-DF2's lattice (a = 3.149 Å), and is 6.7 Å thick, with its lowest 50% of atoms held. In rev-vdW-DF2's tests of this slab with Cl, CO and an adatom, a finer k-mesh than the energies' moved an energy of adsorption by up to 0.03 eV (1.5%), a wider cell (where the site was the same) by 0.02 eV (0.8%), and more held layers by 0.02 eV (0.9%), where the percentages are of those energies' mean size. ", "method": "Plane-wave PAW DFT in our DFT code. rev-vdW-DF2 made the structures and vibrations, from starts that learned potentials proposed, and r²SCAN+rVV10, optB88-vdW and RPBE are single points on those structures. optB88-vdW is close kin to rev-vdW-DF2, so their agreement shows little. RPBE has no dispersion, so it binds large fragments too weakly, to the slab and to each other. A star marks what is adsorbed. Energies are electronic, with no zero-point energy unless they say so. PET-MAD ran with D3 dispersion. The slab is Mo64, with its lowest 32 atoms held, in a cell of 1.12 nm² by 25 Å, with a dipole correction. Its k-mesh is 2×2 shifted for structures and 3×3 for energies, which are extrapolated from a Gaussian smearing of 0.2 eV. Each energy had a search for lower electronic states. rev-vdW-DF2's also tested for a magnet, and the other methods have spin only where it found one. In a bond or a structure the slab's atoms are marked (s) and the layer's (l), and z is from the slab's highest atom under the layer alone. Atoms count as bonded within 1.22 times the sum of their covalent radii plus 0.1 Å, and hollows of different stacking aren't told apart. Wavenumbers are with the slab held still, so by the reduced mass the stretch of a bond to one of its atoms is too low, by up to about half where that atom is much the lighter. The layer is held still too, so the stretch of a heavy atom's bond to one of its light atoms can be several times too low. The layer serves as the surface. Its atoms stay near their places in the lowest arrangement found in which all touch the slab, and none of the slab's moves by over about 1.8 Å. Each energy is taken against that layer alone. Whatever the equation names is added to the whole layer. Whether such a layer would form, or last at a process's temperature, isn't tested here.", "the_layer_alone_in_rev-vdW-DF2": {"copies_by_their_bonds": {"Si to 3 Mo": 9, "Si to 4 Mo": 5, "Si to 2 Mo": 2}, "contacts_of_bonding_length_between_copies": {"Si–Si": 26}}, "known_errors": ["Against 9 binding energies of H, O and small molecules on Ru, Rh and Ir, derived from measurements, the mean absolute error was 0.33 eV (29% of the mean size) in rev-vdW-DF2, 0.49 (43%) in r²SCAN+rVV10, 0.33 (29%) in optB88-vdW and 0.29 (25%) in RPBE. In rev-vdW-DF2, all of them were too strong. RPBE's error is mostly that of NH₃ and two alkanes, which it binds too weakly or not at all. In rev-vdW-DF2, 7 differences between them of over 0.2 eV (0.61 on average) were 25% off, and 100% had the right sign. So rev-vdW-DF2 missed our pass mark (0.2 eV and 25%, with differences under 50% off and 85% right in sign). Trends between faces are barely tested. No measured case had a halogen, a precursor or a large ligand, or was on Mo or a compound.", "In all 26 whole reactions that were checked against tabulated enthalpies (of metal halides, carbonyls and RuO₄), all four methods put the way from the gaseous precursor to the film too far uphill, by a mean 1.6 to 1.9 eV a molecule (47% to 57% of the mean size). Their spread doesn't show this error, and how it's shared among the steps is unknown.", "That check is of clean faces. Among spectators only two values were checked, water's binding among O on Ru and CO's barrier to burning among O on Rh (with 0.44 of a layer, against the measured 0.5), and the mean absolute error was 0.18 eV (20% of the mean size) in rev-vdW-DF2, 0.33 (37%) in r²SCAN+rVV10, 0.18 (21%) in optB88-vdW and 0.27 (30%) in RPBE. These are too few for a pass.", "A lower arrangement may exist. A fragment that is no step's reactant has seldom had such a start.", "Of 161 random states and tops on covered faces, a search twice as long from another seed found one lower by over 0.1 eV for 29 (18%), by 1.12 eV at most, and only a higher one for 25. It found one for 1 of the 2 that had none.", "In 14 random cases with no spin in the narrower cells, VASP's r²SCAN+rVV10 gave the saddles' heights over their two ends within 0.008 eV of this program's on average (1.0% of their mean size), and 0.04 eV at worst."], "search": "The learned potential PET-MAD relaxed 112 starts, and then 64 changes to the lowest. Another learned potential relaxed the lowest again, with more starts. DFT relaxed 5 of the proposed structures.", "reaction": "MoOI2(g) → MoOI2*", "its_energy_eV": {"covered": {"rev-vdW-DF2": -3.77, "r²SCAN+rVV10": -3.91, "optB88-vdW": -3.46, "RPBE": -1.76, "range": "2.15 eV, 67% of their mean size (0.45 eV without RPBE)", "signs": "agree"}, "clean": {"rev-vdW-DF2": -6.25, "r²SCAN+rVV10": -6.53, "optB88-vdW": -6.12, "RPBE": -4.19}}, "rise_from_the_clean_face_eV": {"rev-vdW-DF2": 2.48, "r²SCAN+rVV10": 2.62, "optB88-vdW": 2.66, "RPBE": 2.42, "range": "0.24 eV, 9% of their mean size (0.18 eV without RPBE)", "signs": "agree"}, "in_rev-vdW-DF2": {"bonded": "Mo to 4 Mo and 5 Si; I to 1 Si (×2); O to 2 Si", "bonded_on_the_clean_face": "Mo to 4 Mo; I to 3 Mo (×2); O to 3 Mo", "bonds_to_the_slab_Å": {"Mo1–Si(l)": [2.42, 2.51, 2.54, 2.83, 2.84], "Mo1–Mo(s)": [2.75, 2.96, 3.17, 3.28], "I2–Si(l)": [2.61], "I3–Si(l)": [2.71], "O4–Si(l)": [1.74, 1.77]}, "own_bonds_Å": {"Mo1–I2": 2.98, "Mo1–I3": 2.94, "Mo1–O4": 2.23}, "bader_charge_e": -1.75, "bader_charges_e": {"Mo1": 0.43, "I2": -0.3, "I3": -0.29, "O4": -1.58}, "work_function_eV": {"the_layer_alone": 4.97, "with_it": 4.74}, "structure_Å": "Mo1 0.00 0.00 2.24; I2 -0.37 2.10 4.32; I3 0.97 -1.72 4.42; O4 -1.93 -0.70 3.11; Mo(s) -0.70 -1.18 -0.13; Mo(s) -1.68 1.37 -0.08; Mo(s) 2.08 -1.16 -0.01; Mo(s) 1.13 1.33 -0.16; Si(l) -2.80 0.35 2.04; Si(l) 0.82 -2.36 1.79; Si(l) -0.27 2.45 1.73; Si(l) -1.89 -2.11 2.03; Si(l) 2.36 0.53 2.12"}, "doubts": ["Some of these results are doubtful; see the notes after them."], "notes_on_the_results": {"doubts": ["MoOI2* moves distant atoms of the slab or the layer by up to 1.01 Å, so its energy may include a change of the face itself.", "In rev-vdW-DF2 3 of 5 starts of MoOI2* on the clean face didn't stay as they were. The lowest of those became MoOI* + I*, 0.50 eV below the given state, which may be short-lived."]}, "run_times": ["a search for a fragment's layers with the learned potential PET-MAD (89 atoms): 1,412 s on 16 vCPUs (AMD EPYC).", "anneals by molecular dynamics, and relaxations with a learned potential, and not DFT (80 atoms): 109 s on one shared H100.", "relaxations with a learned potential, and not DFT, 2 runs (80 to 84 atoms): 2 to 25 s each on one shared H100.", "rev-vdW-DF2 relaxation of a slab in our DFT code, 10 runs (80 to 84 atoms): 53 to 388 s each on 16 vCPUs (AMD EPYC, Intel Xeon).", "rev-vdW-DF2 single point on a slab in our DFT code, with a search for lower electronic states, 5 runs (80 to 84 atoms): 26 to 808 s each on 16 vCPUs (AMD EPYC, Intel Xeon).", "a search for a fragment's poses with the learned potential PET-MAD (84 atoms): 468 s on 16 vCPUs (AMD EPYC).", "r²SCAN+rVV10 single point on a slab in our DFT code, with a search for lower electronic states, 2 runs (80 to 84 atoms): 204 to 474 s each on 16 vCPUs (AMD EPYC, Intel Xeon).", "optB88-vdW single point on a slab in our DFT code, with a search for lower electronic states, 2 runs (80 to 84 atoms): 47 to 193 s each on 16 vCPUs (AMD EPYC, Intel Xeon).", "RPBE single point on a slab in our DFT code, with a search for lower electronic states, 2 runs (80 to 84 atoms): 71 to 78 s each on 16 vCPUs (AMD EPYC, Intel Xeon).", "rev-vdW-DF2 force constants of an adsorbate by finite differences in our DFT code (84 atoms): 996 s on 16 vCPUs (Intel Xeon)."]}